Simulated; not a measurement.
{"property": "binding energies and charge levels of a defect pair", "host": "zinc-blende InP", "formula": "InP", "space_group": "F-43m", "defect": "Cd on a site of In next to Se on a site of P", "symbol": "Cd_In–Se_P", "method": "The defects' values and the gaps are calculated by DFT, and not measured. The main ones are the hybrid HSE06's, with r²SCAN's beside them where those were obtained. The program is the DFT code, a plane-wave PAW code, at 420 eV, with one mean-value k-point in each supercell. In every functional the cell is held at r²SCAN's lattice, and the host's sites and the distances between them are r²SCAN's. At each charge r²SCAN relaxed many starts in the small cell (sites, bonds made or broken, spins and random moves), and the best of those in the main cell. HSE06 then relaxed the best few at the charges that might be stable, with further starts where a carrier might settle on one atom. In the main cell the lowest states' energies add r²SCAN's change from that k-point to a 2×2×2 mesh. Charged cells have Kumagai and Oba's correction (Phys. Rev. B 89, 195205), by our own code, with the static permittivity. Band edges are the perfect crystal's in the same functional, a hybrid's from a coarse mesh plus r²SCAN's change to a fine one, and they aren't shifted to the measured gap. As a check of the size, r²SCAN's lowest structures were relaxed again in the large cell. There is no spin–orbit coupling, dispersion term or vibrational energy. Each run's spin is collinear and fixed. Open shells with no net spin were tried only on dangling bonds in a covalent crystal, or where some moments had turned over by themselves. Holes on separate anions were mostly tried only with parallel spins, so their net spin is undecided.", "known_error": "Against 60 measured levels of pairs, most of them in Si and none a deep one in an oxide, this method's HSE06 missed by 0.09 eV on average and by at most 0.42, so close levels or spins may be in the wrong order, and 14 of the 60 came out metastable or at or beyond a band's edge. Against 18 measured binding energies HSE06 missed by 0.21 eV on average and by at most 0.74, nearly always binding too strongly. Other functionals' values weren't checked against measurements. Levels in wide-gap oxides and nitrides are probably less sure, since they move with the share of exact exchange. The large cell moved about 95% of r²SCAN's levels and bindings by 0.09 eV or less, though it tends to move a layered host's further. Searching 61 defects again, with three times the random moves, found a lower state in HSE06 for 5 of them, by 0.2 to 0.5 eV, and at 7 of 183 stable charges.", "definitions": "The two parts are nearest neighbours of their kinds of site, and an interstitial lies beside its partner or on an atom beside it. A binding energy is the separate parts' energy less the pair's, so it's positive where they attract. At a fixed charge the parts share it in the cheapest way that their counted states allow, which may leave a hole (h⁺) or an electron (e⁻) to the crystal. At a given Fermi level each has its own stable charge, and electrons come and go at that level. A neutral defect is the lowest of its neutral state and its charged ones with their carriers given to the crystal, at the band's edge or self-trapped. Each charge has the lowest sites, shape and spin that were found for it, so a level may join states on unlike sites. Levels are thermodynamic. Stable charges, structures and unlabelled values are HSE06's. A level at or just beyond an edge is of a localised state, and may lie inside the real gap, above all where HSE06's is too narrow. Another functional's values are for the same charges, from its own valence band, and may lie outside its own gap. They're left out where no such state was obtained in it, or its lowest isn't counted. A state isn't counted if a carrier has over 30% of its weight spread on the far half of the atoms, so shallow, hydrogen-like levels are missing, and such a donor or acceptor shows as charged across the gap. Nor is one in which the host breaks down at an extreme charge, by joining its anions with more holes than the parts bring or by further atoms leaving their sites, though most that have a milder charge's shape do count, as do most pairs with v_O at +2. Such states weren't searched in full. A state's energy is its cell's less the perfect cell's, with its electrons exchanged at the valence band's top and no reservoir for its atoms. Its nearest atoms are in Å from its middle. An atom's moment is the spin in its share of the cell, which can be a neighbour's dangling bond's. A small v is a vacancy.", "notes_with_values_in_HSE06_unless_they_name_another_method": [], "band_gap_eV": {"HSE06": 1.35, "r2SCAN": 1.03}, "binding_energies": {"at_fixed_charge": [{"reaction": "Cd_In(-1) + Se_P(+1) → Cd_In–Se_P(0)", "binding_eV": {"HSE06": 0.5, "r2SCAN": 0.48, "r2SCAN_in_the_large_cell": 0.48}}], "by_fermi_level_in_HSE06": [{"fermi_level": "the valence band's top", "reaction": "Cd_In(-1) + Se_P(+1) → Cd_In–Se_P(0)", "binding_eV": {"HSE06": 0.5}}, {"fermi_level": "mid-gap", "reaction": "Cd_In(-1) + Se_P(+1) → Cd_In–Se_P(0)", "binding_eV": {"HSE06": 0.5}}, {"fermi_level": "the conduction band's bottom", "reaction": "Cd_In(-1) + Se_P(+1) → Cd_In–Se_P(0)", "binding_eV": {"HSE06": 0.5}}], "between_neutral_defects_in_HSE06": {"binding_eV": {"HSE06": 1.85}, "with_their_carriers_in_the_crystal": ["Cd_In(-1)", "Se_P(+1)"]}, "further_apart_in_r2SCAN": {"charge": 0, "about": "Some pairings beyond nearest neighbours, on the nearest pair's kinds of site, each relaxed once at its spin, with no search. A negative energy means that it's bound more strongly.", "pairings": [{"sites_apart_Å": 4.9, "energy_above_the_nearest_pair_eV": {"r2SCAN": 0.25}}]}}, "stable_charges_in_HSE06": [0], "charge_transition_levels": [], "parts_alone": {"Cd_In": {"stable_charges_in_HSE06": [-1], "charge_transition_levels": []}, "Se_P": {"stable_charges_in_HSE06": [1], "charge_transition_levels": []}}, "states": [{"method": "HSE06, with r²SCAN's change to the finer mesh in its energy", "charge": 0, "stable_for_fermi_levels_eV": [0.0, 1.35], "net_spin_μB": 0, "structure": "One Cd lies on a 4-fold site of In, with 3 P at 2.53 Å and 1 Se at 2.78 Å. One Se lies on a 4-fold site of P, with 3 In at 2.68 to 2.69 Å and 1 Cd at 2.78 Å. Those two atoms are 2.78 Å apart.", "energy_eV": {"HSE06": -7371.197}, "of_which_Kumagai_Oba_correction_eV": 0, "nearest_atoms": ["Cd 0.80 0.80 -0.80", "Se -0.80 -0.80 0.80", "P -0.81 2.19 -2.19", "P 2.19 -0.81 -2.19", "P 2.19 2.19 0.80", "In 0.77 -2.34 2.34", "In -2.34 0.77 2.34", "In -2.34 -2.34 -0.77"]}], "search": {"charges_tried": [-2, -1, 0, 1, 2], "r2SCAN_relaxations_in_the_small_cell": 219, "r2SCAN_relaxations_in_the_main_cell": 14, "HSE06_relaxations": 1}, "host_crystal": {"lattice": "relaxed in r²SCAN", "primitive_cell_Å": ["2.9536 -2.9536 0.0000", "-2.9536 0.0000 -2.9536", "2.9536 2.9536 0.0000"], "atoms_Å": ["In 0.0000 0.0000 0.0000", "P 1.4768 -1.4768 -1.4768"], "static_permittivity_in_r2SCAN_xx_yy_zz": [12.7, 12.7, 12.7], "supercells": {"small": {"atoms": 64, "nearest_image_Å": 11.8}, "main": {"atoms": 216, "nearest_image_Å": 17.7, "matrix": [[-3, -6, -3], [-3, 0, 3], [-3, 0, -3]], "k_point": [0.23, -0.23, -0.25]}, "large": {"atoms": 512, "nearest_image_Å": 23.6}}}, "run_times": ["search of many r²SCAN relaxations, four at a time, in the small cell, 9 runs (64 atoms): 795 to 1,750 s each on 16 vCPUs (AMD EPYC).", "r²SCAN relaxation, in the main cell, 16 runs: 4 to 17 s each on one H100.", "HSE06 band edges, in the primitive cell (2 atoms): 10 s on 32 vCPUs (AMD EPYC).", "r²SCAN band edges, in the primitive cell, 2 runs (2 atoms): 5 to 24 s each on 32 vCPUs (AMD EPYC).", "HSE06 relaxation, in the main cell, 2 runs: 12 to 15 s each on one H100.", "r²SCAN single point, in the main cell on 2×2×2 k-points, 7 runs: 9 s each on one H100.", "r²SCAN single point, in the main cell: 5 s on one H100.", "r²SCAN relaxation, in the large cell, 2 runs: 12 to 18 s each on one H100."]}